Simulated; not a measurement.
{"formula": "K2CuF8", "space_group": "C2/m", "property": "orbital make-up of the electronic states", "method": {"name": "r²SCAN, with Löwdin's projections of the states", "program": "our DFT code", "known_error": "In our tests on 61 crystals, our DFT code and VASP agreed within 0.05 eV on a centre and 1 point on a share nine times in ten, but another choice of orbitals often changes a share by 10 to 60% of itself, and typically moves a centre by 0.1 eV, or by 0.3 for an early metal's d and 0.7 for a metal's p."}, "notes": ["Our DFT code projects the states on free atoms' orbitals, made orthogonal by Löwdin's method, and our own script averages over energy, so counts and shares are approximate.", "A shell's centre is the mean energy of the middle 80% of its filled states, over all its element's atoms, and its marks are the means around their 10% and 90% points. Its count includes its share of the bonds, so a formally empty shell has one too.", "What a shell has below the lowest energy that is counted, as in the 2s bands of N, O and F, is left out, so its count can be short.", "Energies are from the valence-band top, and states are counted down to −12 eV, or −17 for K 3p. A shell may have gaps between its marks, so its centre is a mean and needn't be a level. Weight in a distant band can pull a mark far out, and the centre too.", "The shares of the highest filled and the lowest empty state are means over any states that are degenerate with them. Those within 0.3 eV can differ, since a flatter band nearby can outweigh that state.", "The rest of the states lies in shells that aren't named, such as most elements' outer s, or in no orbital, as between the atoms. Most metals' empty p shells aren't projected on, so their neighbours' counts and shares take in part of that weight.", "The remaining notes are on the crystal's structure and ground state.", "r²SCAN can choose the wrong magnetic order, or give one to a crystal that really has none."], "caution": "The crystal's structure or ground state is in some doubt; see the notes after the results.", "structure": {"cell": {"a": 10.052, "b": 5.389, "c": 6.974, "beta": 116.49}, "sites": [["K", "4i", 0.2475, 0, 0.7241], ["Cu", "2a", 0, 0, 0], ["F", "4i", 0.1562, 0, 0.293], ["F", "4i", 0.4827, 0, 0.39], ["F", "8j", 0.0956, 0.231, 0.9304]], "relaxed_in": "r²SCAN", "starting_structure": "a calculated one from the Alexandria database"}, "values": {"filled_shells": {"K 3p": {"electrons_per_atom": 6.0, "centre_eV": -9.95, "lower_mark_eV": -10.0, "upper_mark_eV": -9.9}, "Cu 3d": {"electrons_per_atom": 8.6, "centre_eV": -4.11, "lower_mark_eV": -5.6, "upper_mark_eV": -1.1}, "F 2p": {"electrons_per_atom": 5.4, "centre_eV": -2.38, "lower_mark_eV": -5.9, "upper_mark_eV": -0.7}}, "shares_within_0.3_eV_of_the_valence_band_top_percent": {"F 2p": 70, "Cu 3d": 28, "the rest": 2}, "shares_within_0.3_eV_of_the_conduction_band_bottom_percent": {"F 2p": 63, "Cu 3d": 35, "the rest": 2}, "shares_of_the_highest_filled_state_percent": {"F 2p": 70, "Cu 3d": 28, "the rest": 2}, "shares_of_the_lowest_empty_state_percent": {"F 2p": 61, "Cu 3d": 36, "the rest": 3}, "other_spins_edge_below_the_valence_band_top_eV": 0.5, "other_spins_edge_above_the_conduction_band_bottom_eV": 0.53, "top_and_bottom_have_opposite_spins": false}, "ground_state": {"method": "r²SCAN", "program": "our DFT code", "energy_above_hull_meV_per_atom": 46, "magnetic_order": "ferromagnetic", "kind_of_order_is_decided_in_this_method": false}, "notes_on_the_results": {"notes": ["The highest energy at which K 3p holds most of the states is −9.83 eV, and the next band begins 2.00 eV above that.", "The remaining notes are on the crystal's structure and ground state.", "The magnetic order is undecided, since the lowest states are too close to rank with confidence.", "The gap depends on the order: in r²SCAN and on the same k-points, another state, with opposed spins and no net moment, has a gap that is 0.12 eV wider.", "Without a U, the gap in r²SCAN of a compound with moments on an open d shell can be several times too narrow."]}, "run_times": {"this_property": ["Our DFT code, r²SCAN single point with density of states (11 atoms, 245 k-points, 1,521-point k-mesh for the density of states, spin-polarised): 91 s on 16 vCPUs (Intel Xeon)."]}}